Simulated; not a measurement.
{"step": "AlH3Br* → AlH3* + Br*", "face": "D0₂₃-ZrAl₃(110)", "about": "Part of a network of reactions for the thermal atomic layer deposition of ZrAl3 on itself. The slab was cut from the crystal at rev-vdW-DF2's lattice (a = 4.007, c = 17.296 Å), and is 8.6 Å thick, with its lowest 57% of atoms held and Al outermost. In rev-vdW-DF2 it had the lowest surface energy of 26 endings of 5 low-index faces that aren't polar, each in its smallest cell, at chemical potentials midway between those of the film's equilibria with its two neighbouring solids. In rev-vdW-DF2's tests of this slab with Cl, CO and an adatom, a finer k-mesh than the energies' moved an energy of adsorption by up to 0.03 eV (1.9%), a wider cell (where the site was the same) by 0.01 eV (0.7%), and more held layers by 0.05 eV (3.6%), where the percentages are of those energies' mean size. The film is taken to be this form of the crystal, though it may grow in another, or be amorphous.", "method": "Plane-wave PAW DFT in our DFT code. rev-vdW-DF2 made the structures and vibrations, from starts that learned potentials proposed, and r²SCAN+rVV10, optB88-vdW and RPBE are single points on those structures. optB88-vdW is close kin to rev-vdW-DF2, so their agreement shows little, and RPBE has no dispersion, so it binds large fragments too weakly. A star marks what is adsorbed. Each fragment is alone in its cell on a clean face, where a film that grows is crowded and rough. Energies are electronic, with no zero-point energy unless they say so. The slab is Al66Zr18, with its lowest 48 atoms held, in a cell of 1.47 nm² by 25 Å, with a dipole correction. Its k-mesh is 2×2 shifted for structures and 3×3 shifted for energies, which are extrapolated from a Gaussian smearing of 0.2 eV. Each energy had a search for lower electronic states. rev-vdW-DF2's also tested for a magnet, and the other methods have spin only where it found one. Wavenumbers are with the slab held still, so by the reduced mass the stretch of a bond to one of its atoms is too low, by up to about half where that atom is much the lighter. Reactants and products are each at their lowest found, and apart, from runs that aren't among those timed here. Atoms count as bonded within 1.22 times the sum of their covalent radii plus 0.1 Å, and hollows of different stacking aren't told apart.", "search": "The learned potential PET-MAD began 18 scans and 40 guesses with the bonds half made, and refined the lowest, which it also tried at 24 other places. Another learned potential climbed from 32 copies of the lowest tops. DFT tried 4 of the lowest paths, and a lower one may exist. Moves between sites and conformers are taken to be faster than the step. One calculator jumped between all these structures, which is the likely cause of any warning on its trajectory's energy.", "known_errors": ["Against 15 barriers of small molecules on Ru, Rh, Ir and NiAl, derived from measurements (three are those of functionals that match molecular beams, one of them RPBE), the mean absolute error was 0.41 eV (46% of the mean size) in rev-vdW-DF2, 0.50 (55%) in r²SCAN+rVV10, 0.35 (39%) in optB88-vdW and 0.16 (18%) in RPBE. On average rev-vdW-DF2 put the 7 from the gas 0.56 eV (77%) too low, the 5 splittings on the surface 0.29 eV (31%) too low and the 3 recombinations 0.28 eV (22%) too high. In rev-vdW-DF2, 29 differences between them of over 0.2 eV (0.87 on average) were 58% off, and 86% had the right sign. So rev-vdW-DF2 missed our pass mark (0.2 eV and 25%, with differences under 50% off and 85% right in sign). RPBE met it. Trends between faces are barely tested. No measured case had a halogen, a precursor or a large ligand, or was on Mo or a silicide.", "In all 26 whole reactions that were checked against tabulated enthalpies (of metal halides, carbonyls and RuO₄), all four methods put the way from the gaseous precursor to the film too far uphill, by a mean 1.6 to 1.9 eV a molecule (47% to 57% of the mean size). Their spread doesn't show this error, and how it's shared among the steps is unknown.", "A random 162 steps were searched again on PET-MAD alone, about three times as hard and from another seed. In rev-vdW-DF2 its top was over 0.1 eV lower (about 14% of a typical barrier) in 24, and that much higher in 11. Only 10 of the lower ones were converged saddles that lead to the products, and those were at most 0.5 eV lower.", "As a test of the program alone, VASP made r²SCAN+rVV10 single points on the same structures for 1099 steps of smaller fragments without spin. Its barriers differed from our DFT code's by a mean 0.004 eV (0.6% of their mean size), and by at most 0.03."], "outcome": "The top is a saddle that was converged on DFT's forces, with a negative curvature along its mode. DFT relaxations from its two sides gave the structures before and after it. Those could stop at 0.05 eV/Å, so either may be a shelf and no true minimum.", "top_above_the_reactants_eV": {"rev-vdW-DF2": 0.1, "r²SCAN+rVV10": 0.15, "optB88-vdW": 0.1, "RPBE": 0.12, "range": "0.05 eV, 43% of their mean size (0.05 eV without RPBE)"}, "reaction_energy_eV": {"rev-vdW-DF2": -0.35, "r²SCAN+rVV10": -0.36, "optB88-vdW": -0.37, "RPBE": -0.38, "range": "0.03 eV, 8% of their mean size (0.02 eV without RPBE)", "signs": "agree"}, "rates": {"about": "By transition-state theory, at kT/h over the highest in free energy of the top and the two sides, with no tunnelling, diffusion or count of equivalent paths. Where two fragments meet, a constant is per site, and is to be multiplied by both coverages. The adsorbate's atoms vibrate harmonically on a rigid slab, with imaginary modes and those under 50 cm⁻¹ raised to that, which understates the entropy of what is loosely bound.", "°C": [200, 300, 400], "forward": {"rev-vdW-DF2_zero_point_change_to_the_top_eV": -0.03, "rev-vdW-DF2_prefactor_over_the_top_at_300_°C_per_s": "2.2e+12", "log10_rate_constant_per_s": {"rev-vdW-DF2": [11.5, 11.7, 11.8], "r²SCAN+rVV10": [11.0, 11.2, 11.4], "optB88-vdW": [11.5, 11.7, 11.8], "RPBE": [11.3, 11.5, 11.7], "range": [0.5, 0.5, 0.4], "range_without_RPBE": [0.5, 0.5, 0.4]}}, "backward": {"rev-vdW-DF2_zero_point_change_to_the_top_eV": -0.04, "rev-vdW-DF2_prefactor_over_the_top_at_300_°C_per_s": "1.1e+12", "log10_rate_constant_per_s": {"rev-vdW-DF2": [7.6, 8.4, 8.9], "r²SCAN+rVV10": [7.0, 7.9, 8.5], "optB88-vdW": [7.4, 8.2, 8.8], "RPBE": [7.1, 8.0, 8.6], "range": [0.6, 0.5, 0.4], "range_without_RPBE": [0.6, 0.5, 0.4]}}}, "in_rev-vdW-DF2": {"apart": {"AlH3Br*": "Al to 4 Al and 1 Zr; Br to 1 Al; H to 1 Al (×3)", "AlH3*": "Al to 2 Al and 1 Zr; H to 1 Al (×2)", "Br*": "Br to 2 Al"}, "along_the_path": {"before": {"eV_against_the_top_on_the_structures_mesh": -0.1, "parting_Al1–Br2_Å": 2.54, "bonded": "Al to 4 Al and 1 Zr; Br to 1 Al; H to 1 Al (×3)"}, "top": {"eV_against_the_top_on_the_structures_mesh": 0.0, "parting_Al1–Br2_Å": 3.17, "bonded": "Al to 4 Al and 1 Zr; Br to 1 Al; H to 1 Al (×3)"}, "after": {"eV_against_the_top_on_the_structures_mesh": -0.13, "parting_Al1–Br2_Å": 3.9, "bonded": "Al to 4 Al and 1 Zr; Br to 2 Al; H to 1 Al (×3)"}}, "at_the_top": {"bonds_to_the_slab_Å": {"Al1–Al(s)": [2.69, 2.75, 2.8, 3.01], "Al1–Zr(s)": [2.79], "Br2–Al(s)": [2.44], "H3–Al(s)": [1.91], "H4–Al(s)": [1.8], "H5–Al(s)": [1.87]}, "own_bonds_Å": {"Al1–H3": 1.77, "Al1–H4": 1.76, "Al1–H5": 1.76}, "bader_charge_e": -1.87, "bader_charges_e": {"Al1": 1.34, "Br2": -0.76, "H3": -0.8, "H4": -0.84, "H5": -0.81}, "work_function_eV": {"clean": 4.21, "with_it": 4.51}, "d_band_centre_of_the_bonded_atoms_when_clean_eV": 1.24, "largest_move_of_a_slab_atom_Å": 0.2, "wavenumbers_cm-1": "45i 47 149 182 222 238 542 594 623 696 824 1122 1185 1241 1248", "structure_Å": "Al1 0.00 0.00 1.16; Br2 2.94 0.27 2.30; H3 0.29 -1.63 1.80; H4 -1.73 0.06 1.49; H5 0.06 1.71 1.57; Zr(s) 0.34 -0.14 -1.61; Al(s) 2.73 -0.57 0.02; Al(s) 0.75 -2.51 0.17; Al(s) -2.29 0.35 -0.20; Al(s) -0.18 2.42 -0.15"}}, "run_times": ["a search for a fragment's poses with the learned potential PET-MAD (89 atoms): 268 s on 16 vCPUs (Intel Xeon).", "a search for a step's saddles with the learned potential PET-MAD (89 atoms): 415 s on 16 vCPUs (AMD EPYC).", "rev-vdW-DF2 search for a saddle and its ends in our DFT code, with the learned potential PET-MAD choosing the steps, 2 runs (89 atoms): 190 to 710 s each on 16 vCPUs (AMD EPYC).", "rev-vdW-DF2 relaxation of a slab in our DFT code (84 atoms): 34 s on 16 vCPUs (Intel Xeon).", "rev-vdW-DF2 single point on a slab in our DFT code, with a search for lower electronic states, 3 runs (84 to 89 atoms): 63 to 290 s each on 16 vCPUs (AMD EPYC, Intel Xeon).", "r²SCAN+rVV10 single point on a slab in our DFT code, with a search for lower electronic states, 2 runs (84 to 89 atoms): 99 to 256 s each on 16 vCPUs (AMD EPYC, Intel Xeon).", "optB88-vdW single point on a slab in our DFT code, with a search for lower electronic states, 2 runs (84 to 89 atoms): 30 to 56 s each on 16 vCPUs (AMD EPYC).", "RPBE single point on a slab in our DFT code, with a search for lower electronic states, 2 runs (84 to 89 atoms): 31 to 63 s each on 16 vCPUs (AMD EPYC, Intel Xeon).", "searches for saddles and their ends with a learned potential, and not DFT (89 atoms): 20 s on one shared H100.", "rev-vdW-DF2 force constants of an adsorbate by finite differences in our DFT code (89 atoms): 449 s on 16 vCPUs (Intel Xeon)."]}